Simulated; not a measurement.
{"formula": "K2SbO2(PO4)", "space_group": "Pnma", "property": "orbital make-up of the electronic states", "method": {"name": "r²SCAN, with Löwdin's projections of the states", "program": "our DFT code", "known_error": "In our tests on 61 crystals, our DFT code and VASP agreed within 0.05 eV on a centre and 1 point on a share nine times in ten, but another choice of orbitals often changes a share by 10 to 60% of itself, and typically moves a centre by 0.1 eV, or by 0.3 for an early metal's d and 0.7 for a metal's p."}, "notes": ["Our DFT code projects the states on free atoms' orbitals, made orthogonal by Löwdin's method, and our own script averages over energy, so counts and shares are approximate.", "A shell's centre is the mean energy of the middle 80% of its filled states, over all its element's atoms, and its marks are the means around their 10% and 90% points. Its count includes its share of the bonds, so a formally empty shell has one too.", "What a shell has below the lowest energy that is counted, as in the 2s bands of N, O and F, is left out, so its count can be short.", "Energies are from the valence-band top, and states are counted down to −12 eV, or −17 for K 3p and Sb 5s. A shell may have gaps between its marks, so its centre is a mean and needn't be a level. Weight in a distant band can pull a mark far out, and the centre too.", "The shares of the highest filled and the lowest empty state are means over any states that are degenerate with them. Those within 0.3 eV can differ, since a flatter band nearby can outweigh that state.", "The rest of the states lies in shells that aren't named, such as most elements' outer s, or in no orbital, as between the atoms. At the lowest empty state it is so large that the named shells are a poor description. Most metals' empty p shells aren't projected on, so their neighbours' counts and shares take in part of that weight.", "These states are calculated without spin–orbit coupling, which would split Sb 5p.", "The remaining notes are on the crystal's structure and ground state.", "The gap in r²SCAN is typically 20 to 30% too narrow, by our tests."], "structure": {"cell": {"a": 9.422, "b": 5.909, "c": 11.027}, "sites": [["K", "4c", 0.1165, 0.25, 0.3405], ["K", "4c", 0.1724, 0.25, 0.6936], ["Sb", "4a", 0, 0, 0], ["P", "4c", 0.3046, 0.25, 0.0104], ["O", "4c", 0.0009, 0.25, 0.1177], ["O", "4c", 0.3286, 0.25, 0.1454], ["O", "4c", 0.4339, 0.25, 0.9305], ["O", "4c", 0.4659, 0.25, 0.6176], ["O", "8d", 0.2114, 0.0351, 0.9727]], "relaxed_in": "r²SCAN", "starting_structure": "a measured one from the Crystallography Open Database"}, "values": {"filled_shells": {"K 3p": {"electrons_per_atom": 6.0, "centre_eV": -11.2, "lower_mark_eV": -11.4, "upper_mark_eV": -10.9}, "Sb 5s": {"electrons_per_atom": 0.7, "centre_eV": -8.46, "lower_mark_eV": -9.5, "upper_mark_eV": -5.4}, "Sb 5p": {"electrons_per_atom": 1.1, "centre_eV": -4.99, "lower_mark_eV": -7.4, "upper_mark_eV": -2.9}, "P 3p": {"electrons_per_atom": 1.1, "centre_eV": -4.52, "lower_mark_eV": -7.3, "upper_mark_eV": -1.9}, "O 2p": {"electrons_per_atom": 5.1, "centre_eV": -2.42, "lower_mark_eV": -6.0, "upper_mark_eV": -0.4}}, "shares_within_0.3_eV_of_the_valence_band_top_percent": {"O 2p": 98, "the rest": 2}, "shares_within_0.3_eV_of_the_conduction_band_bottom_percent": {"Sb 5s": 35, "O 2p": 31, "the rest": 34}, "shares_of_the_highest_filled_state_percent": {"O 2p": 98, "the rest": 2}, "shares_of_the_lowest_empty_state_percent": {"Sb 5s": 31, "O 2p": 26, "the rest": 43}}, "ground_state": {"method": "r²SCAN", "program": "our DFT code", "energy_above_hull_meV_per_atom": 0, "magnetic_order": "none"}, "notes_on_the_results": {"notes": ["The highest energy at which K 3p holds most of the states is −10.92 eV, and the next band begins 1.35 eV above that."]}, "run_times": {"this_property": ["Our DFT code, r²SCAN single point with density of states (40 atoms, 45 k-points, 300-point k-mesh for the density of states): 86 s on 16 vCPUs (AMD EPYC)."]}}